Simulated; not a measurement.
{"formula": "Ho3AlC", "space_group": "Pm-3m", "property": "Seebeck coefficient against doping and temperature", "of": {"carriers": "electrons"}, "method": {"name": "Boltzmann equation at a constant relaxation time, on HSE06's bands without spin–orbit coupling, as our own script fitted them to its levels and r²SCAN's", "program": "Our DFT code and BoltzTraP2 26.3.1", "known_error": "In our tests on five undoped semimetals at 300 K, it had the wrong sign in two, and missed the measured coefficients by 8 to 79 μV/K, while it gave another, Fe₂VAl, a false gap of about 1 eV. In later tests with our DFT code on ScAs and WSi₂, whose bands overlap by over 1 eV, it had the right signs, and missed their small coefficients by up to 7 μV/K. Our only test on a doped crystal whose bands overlap by over 0.1 eV in r²SCAN was Cu₃SbSe₄, which is really a semiconductor, and there it missed measured coefficients by up to 370 μV/K. Those tests were with spin–orbit coupling."}, "notes": ["BoltzTraP2 interpolated the bands from 223 k-points that symmetry leaves distinct, and misses further points near the edges by about 1 meV.", "Each mass is that of one parabolic band with as many electrons and the same conductivity or Seebeck coefficient. Those are of the electrons alone, and count the undoped crystal's own among them.", "While one sign of carrier conducts, the coefficient depends on how the relaxation time changes with energy, and not on its length. The second set of values has scattering in proportion to the density of states, which in doped crystals missed measurements by more, nearly always falling short, and sometimes had the wrong sign. Among undoped semimetals it had the measured sign in CoSi, NbP, NbAs, TaAs and ScAs, but on r²SCAN's bands not in Fe₂VAl.", "Doping only moves the Fermi level in the static crystal's bands, which is crude at 10²¹ per cm³. Phonon drag and polarons are left out, and whether the crystal can be so doped or so heated isn't calculated.", "The remaining notes are on the crystal's structure and ground state.", "Ho is calculated as trivalent, with its 4f electrons held in the core, so their moment and levels are left out. Its PAW file is pslibrary's, regenerated with an added f projector that was set by agreement with VASP."], "caution": "Some of these results are doubtful; see the notes after them.", "structure": {"cell": {"a": 4.839}, "sites": [["Ho", "3c", 0, 0.5, 0.5], ["Al", "1a", 0, 0, 0], ["C", "1b", 0.5, 0.5, 0.5]], "relaxed_in": "r²SCAN", "starting_structure": "a calculated one from the Materials Project"}, "values": {"net_doping_per_cm3": [1e+18, 1e+19, 1e+20, 1e+21], "seebeck_coefficient_microvolt_per_K": {"300 K": [-32, -34, -41, -26], "600 K": [-32, -33, -45, -50], "900 K": [-25, -26, -39, -69]}, "seebeck_coefficient_with_scattering_by_density_of_states_microvolt_per_K": {"300 K": [11, 10, 1, -12], "600 K": [4, 4, -1, -24], "900 K": [-9, -9, -11, -30]}, "conductivity_over_relaxation_time_1e18_per_ohm_m_s": {"300 K": [18, 18, 21, 46], "600 K": [21, 21, 23, 46], "900 K": [25, 25, 26, 47]}, "undoped_seebeck_coefficient_microvolt_per_K": {"300 K": -32, "600 K": -31, "900 K": -25}, "undoped_seebeck_coefficient_with_scattering_by_density_of_states_microvolt_per_K": {"300 K": 11, "600 K": 4, "900 K": -9}, "undoped_conductivity_over_relaxation_time_1e18_per_ohm_m_s": {"300 K": 18, "600 K": 21, "900 K": 25}, "undoped_carriers_of_each_sign_per_cm3": {"300 K": 1e+20, "600 K": 1.5e+20, "900 K": 2.3e+20}, "fermi_level_above_the_conduction_band_bottom_eV": {"300 K": [0.14, 0.14, 0.16, 0.35], "600 K": [0.12, 0.13, 0.15, 0.34], "900 K": [0.12, 0.12, 0.15, 0.33]}, "conductivity_mass_in_electron_masses": {"300 K": [0.26, 0.26, 0.29, 0.62], "600 K": [0.34, 0.34, 0.37, 0.62], "900 K": [0.44, 0.44, 0.46, 0.64]}, "seebeck_mass_in_electron_masses": {"300 K": [0.78, 0.79, 0.86, 0.88], "600 K": [0.8, 0.8, 0.82, 0.91], "900 K": [0.85, 0.85, 0.86, 0.96]}, "highest_power_factor_over_relaxation_time_1e10_W_per_m_K2_s": {"300 K": 3.9, "600 K": 12, "900 K": 22}, "doping_at_that_power_factor_per_cm3": {"300 K": 2e+20, "600 K": 1e+21, "900 K": 1e+21}, "seebeck_coefficient_at_that_power_factor_microvolt_per_K": {"300 K": -41, "600 K": -50, "900 K": -69}, "overlap_of_these_bands_eV": 0.26}, "ground_state": {"method": "r²SCAN", "program": "our DFT code", "energy_above_hull_meV_per_atom": 0, "magnetic_order_without_4f_moments": "none"}, "notes_on_the_results": {"notes": ["The bands are r²SCAN's, corrected by a fit to HSE06's own levels at 76 k-points. Near the edges the fit misses a point that is left out of it by about 8 meV, on average.", "The bands have an overlap of 0.26 eV, against an overlap of 0.18 eV in r²SCAN. A narrow gap or an overlap can change much with the method, and these results with it. The 4f electrons of Ho are held in the core. That leaves out their moments, which would scatter the carriers, and their levels, which may lie in the gap and trap them.", "Within 0.3 eV of their bottom, the conduction bands have minima at a point near k = (0.21, 0, 0) (6 valleys). Here k is in the reciprocal axes of the conventional cell. Valleys with a barrier of under 15 meV between them count as one.", "These bands leave out spin–orbit coupling, which our DFT code can't give with the PAW files that we made to hold 4f in the core. It would change the coefficient wherever it splits or moves a band's edge. In VASP's r²SCAN, the bands have an overlap of 0.15 eV with it, and an overlap of 0.19 eV without.", "If the real crystal has a gap, even HSE06 may leave it too narrow or closed, since the structure was relaxed without one, which can move the bonds that set it.", "The undoped crystal's own electrons and holes change the coefficient by 10 μV/K or more up to 10²⁰ per cm³ at 300 K, up to 10²⁰ at 600 K and up to 10²¹ at 900 K, and the second set's often at heavier doping and lower temperature too. Those values hang on the overlap, and on giving electrons and holes the same relaxation time.", "The undoped values hang on the overlap, and the coefficient above all on the assumption that electrons and holes have the same relaxation time. At 300 and 600 K the two sets disagree even in its sign, so the bands alone don't settle it.", "The highest power factor is sought among the dopings of 10¹⁷ to 10²¹ per cm³ that give the coefficient the carriers' own sign, and leave the Fermi level within 0.5 eV of the overlap. At 600 and 900 K it is still rising at one of those limits. At 300, 600 and 900 K its coefficient is under 100 μV/K in size, so the carriers' own conduction of heat would leave a poor thermoelectric.", "The remaining notes are on the crystal's structure and ground state.", "The ground state's bands, in r²SCAN, touch or overlap only slightly, and that functional can close a real gap."]}, "run_times": {"this_property": ["Our DFT code, r²SCAN single point with band energies, 7 runs (5 atoms, 500 k-points): from 6 s (bands at 5 k-points) to 10 s (bands at 64 k-points) on 4 vCPUs (AMD EPYC), summing to 56 s.", "Gaussian-process model of a hybrid's correction to the bands, 4 runs: 2 s each on 4 vCPUs (AMD EPYC), summing to 8 s.", "Our DFT code, HSE06 single point with band energies, 3 runs (5 atoms, 54 k-points, light settings): from 90 s (bands at 20 k-points) to 2.0 min (bands at 28 k-points) on 16 vCPUs (AMD EPYC), summing to 5.2 min.", "BoltzTraP2, band interpolation and Boltzmann transport (5 atoms, 8 bands, 223 irreducible k-points): 14 s on 4 vCPUs (AMD EPYC).", "BoltzTraP2, band interpolation and search for valleys (5 atoms, 8 bands, 223 irreducible k-points): 13 s on 4 vCPUs (AMD EPYC).", "Together these used 88 vCPU-minutes."]}}